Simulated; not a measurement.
{"formula": "La2Ni3InSi4", "space_group": "P-4m2", "property": "optical response and colour of a metal", "method": {"name": "r²SCAN", "program": "dft", "known_error": "In our tests on 21 metals, its reflectance near 633 nm missed the measured one by 4 percentage points in the median, but by 19 to 28 in copper, TiN and AuAl₂, and in an earlier test by 38 in VN."}, "notes": ["The spectrum is that of independent particles, without local fields or spin–orbit coupling. The free electrons' damping isn't calculated, but taken as 0.1 eV. The transitions between bands are smeared by 0.1 eV, and their lifetimes, which would smooth peaks and dips, are left out.", "A reflectance is a flat surface's at normal incidence, and the colour is that of its mirror reflection in daylight. They and ε are means over polarisations. The film is free-standing and has that mean ε, and the sunlight is AM1.5G. The sphere is far smaller than the wavelength, and a value for a range is a mean over photon energy.", "r²SCAN misplaces the f levels of La, so the transitions from or to them are unreliable.", "The lowest plasmon is taken as the first energy at which ε₁ rises through zero with an ε₂ under 2, or under 5 if that zero is sharp. The strongest peak of energy loss can lie far higher. Over 8 eV ε₁ often grazes zero, so the plasmon can be many eV wide, and another zero could have counted. Its energy hasn't been tested against measurement."], "values": {"unscreened_plasma_energy_of_free_electrons_eV": 4.05, "least_unscreened_plasma_energy_over_polarisations_eV": 2.2, "polarisation_of_plasmon_and_onset": "across c", "lowest_plasmon_eV": 15.15, "interband_onset_eV": null, "reflectance_percent": {"450 nm": 48, "550 nm": 47, "633 nm": 47, "650 nm": 47}, "permittivity_at_633_nm": {"ε1": 4.4, "ε2": 17}, "interband_ε2": {"0.5 eV": 39, "0.75 eV": 24, "1 eV": 22, "1.25 eV": 20, "1.5 eV": 19, "2 eV": 17, "3 eV": 14, "5 eV": 13}, "colour_CIELAB": {"L*": 74, "a*": 0, "b*": -1, "C*": 1}, "sunlight_absorbed_by_an_opaque_piece_percent": 48, "daylight_through_a_10_nm_film_percent": 27, "width_of_hyperbolic_range_eV": 0.0, "absorption_of_a_small_sphere_in_water_um2_per_um3": {"400 to 700 nm": 14, "700 to 1350 nm": 6.6}, "mean_interband_ε2_from_800_to_2500_nm": 23}, "structure": {"cell": {"a": 4.144, "c": 10.112}, "sites": [["La", "2g", 0, 0.5, 0.2666], ["Ni", "1a", 0, 0, 0], ["Ni", "2g", 0, 0.5, 0.6113], ["In", "1b", 0.5, 0.5, 0], ["Si", "1c", 0.5, 0.5, 0.5], ["Si", "1d", 0, 0, 0.5], ["Si", "2g", 0, 0.5, 0.8441]], "relaxed_in": "r²SCAN", "starting_structure": "a guess, made by putting other elements into a known structure and scaling its cell"}, "ground_state": {"method": "r²SCAN", "program": "dft", "energy_above_hull_meV_per_atom": 57, "magnetic_order": "none"}, "notes_on_the_results": {"notes": ["The free electrons' plasma energy is 4.05 eV (4.7 across c and 2.2 along c). The plasmon is given for light polarised across c, where the crystal conducts best. That polarisation's ε₁ first rises through zero at 1.27 eV, but with an ε₂ of 17 that is too damped to count as a plasmon. The lowest zero that is sharp, or has little loss, is the plasmon at 15.15 eV.", "Up to 8 eV, the mean ε₂ of the transitions between bands has a local peak of 13 at 5.0 eV. For light polarised across c, the ε₂ of the transitions between bands is already over 1 at 0.3 eV, the lowest energy that is looked at, so no onset is given. A clear window, in which it stays under 1 just above the plasmon, is looked for only where the plasmon lies under 5 eV.", "At 633 nm, depending on the polarisation, it reflects 46% across c and 49% along c, a contrast of 2 points by the unrounded values.", "The absorption of a small sphere of it in water has no strong, clear peak between 0.5 and 5 eV, but rises to 39 μm² per μm³ by 5 eV. The sphere's plasmon needs ε₁ near −3.5 and a small ε₂.", "From 0.81 eV to 1.27 eV, ε₁ is negative for one polarisation and positive for another, and that is the widest of several such stretches. But to count as hyperbolic it has to be larger in size than ε₂ in both, and no such range is 0.05 eV wide. Within that stretch it comes nearest at 1.00 eV, where ε is −6.7 + 22i across c and 8.2 + 26i along c."]}, "run_times": {"this_property": ["r²SCAN single point with independent-particle optics (10 atoms, 384 k-points, 192-point k-mesh for the optics, 145 bands, k·p interpolation between the k-points): 86 s on 4 vCPUs (AMD EPYC)."]}}